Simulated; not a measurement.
{"formula": "Cs2CuI3", "space_group": "C2/c", "property": "electric field gradients and quadrupole couplings", "method": {"name": "r²SCAN+rVV10", "program": "dft", "known_error": "In our tests on 74 crystals, 83 quadrupole couplings of various elements lay typically 10% from the measured ones, and within 25% four times in five, though small ones can be far off."}, "notes": ["The gradients are for atoms at rest. Vzz is the tensor's principal value of largest size. A coupling is the size of eQVzz/h, for the isotope's tabulated quadrupole moment Q (Stone, IAEA, INDC(NDS)-0833, 2021). A site's number counts its element's sites in the structure's order.", "Spin–orbit coupling is left out, which can move the gradients at and beside I. In our tests it moved some heavy elements' by next to nothing, and Bi's in Bi₂Se₃ by over half.", "The remaining notes are on the crystal's structure and ground state.", "r²SCAN binds monovalent Cu in halides too weakly against divalent Cu and the metal, by 0.3 to 0.5 eV for each Cu atom in our tests against measurement. So it makes the real CuCl, CuBr and CuI unstable, and halides with less Cu too stable.", "r²SCAN+rVV10 puts Cu's and Ag's filled d levels too high, so such a compound's gap is typically 1 to 2 eV too narrow, and can close."], "values": {"sites": {"Cs": {"Vzz_1e21_V_per_m2": 4.41, "asymmetry": 0.27, "isotope": "133Cs", "quadrupole_coupling_size_MHz": 0.366, "highest_NQR_line_MHz": 0.078}, "Cu": {"Vzz_1e21_V_per_m2": 9.0, "asymmetry": 0.07, "Vzz_axis": "at 89° to its shortest bond (to I)", "isotope": "63Cu", "quadrupole_coupling_size_MHz": 47.9, "highest_NQR_line_MHz": 23.9}, "I1": {"Vzz_1e21_V_per_m2": 23.0, "asymmetry": 0.35, "isotope": "127I", "quadrupole_coupling_size_MHz": 382, "highest_NQR_line_MHz": 112}, "I2": {"Vzz_1e21_V_per_m2": 23.0, "asymmetry": 0.09, "isotope": "127I", "quadrupole_coupling_size_MHz": 383, "highest_NQR_line_MHz": 115}}}, "structure": {"cell": {"a": 12.018, "b": 9.214, "c": 10.219, "beta": 113.93}, "sites": [["Cs", "8f", 0.1531, 0.2053, 0.1559], ["Cu", "4e", 0, 0.5836, 0.25], ["I", "4e", 0, 0.8588, 0.25], ["I", "8f", 0.1523, 0.4418, 0.4564]], "relaxed_in": "r²SCAN+rVV10", "starting_structure": "a calculated one from the Alexandria database"}, "ground_state": {"method": "r²SCAN+rVV10", "program": "dft", "energy_above_hull_meV_per_atom": 26, "magnetic_order": "none"}, "notes_on_the_results": {"notes": ["By Löwdin's projections, Cu's d orbitals hold 9.89 electrons, and dxy + dx²−y² − (dxz + dyz)/2 − dz² is −0.01, with z along the axis of Vzz. These counts move charge from anions to cations, so they compare only between sites with like neighbours, and to about 0.03 electron. A positive imbalance makes Vzz more positive, but uneven p orbitals, which aren't counted, often outweigh it."]}, "run_times": {"this_property": ["r²SCAN+rVV10 single point with electric field gradients (12 atoms, 75 k-points): 16 s on 16 vCPUs (Intel Xeon).", "r²SCAN+rVV10 single point (12 atoms, 75 k-points): 17 s on 16 vCPUs (Intel Xeon).", "Together these used 8.8 vCPU-minutes."]}}